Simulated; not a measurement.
{"formula": "Ba8Au2InN", "space_group": "Cmmm", "property": "Bader charges", "method": {"name": "r²SCAN, with Bader's analysis of the density", "program": "our DFT code", "known_error": "In our tests on over 100 crystals, our DFT code's and VASP's mean charges of an element differed by 0.01 e in the median, and by about 0.3 e at most, in perchlorates, where our DFT code's match a calculation with all the electrons."}, "notes": ["Sites are numbered by element in the order of the structure's list, and are given only where an element's atoms differ by 0.05 e or more.", "A Bader charge is not an oxidation state: in a salt it's usually smaller, and in an alloy it also counts how the atoms share the space.", "Our own script averages the atoms' charges, and gives any maximum of the density on a bond between two like atoms of a non-metal or metalloid to those atoms.", "Electrons between the atoms, as in an electride, count as an atom's unless the density has a maximum there.", "The values leave out spin–orbit coupling."], "values": {"mean_charges_e": {"Ba": 0.9, "Au": -1.6, "In": -2.11, "N": -1.89}, "charges_of_unlike_sites_e": {"Ba1": 1.05, "Ba2": 0.56, "Ba3": 0.99}, "mean_basin_volumes_Å3": {"Ba": 43.5, "Au": 52.1, "In": 77.9, "N": 22.1}}, "structure": {"cell": {"a": 10.514, "b": 10.896, "c": 9.645}, "sites": [["Ba", "4i", 0, 0.1894, 0], ["Ba", "4j", 0, 0.2387, 0.5], ["Ba", "8o", 0.3095, 0, 0.2967], ["Au", "4k", 0, 0, 0.2699], ["In", "2b", 0.5, 0, 0], ["N", "2c", 0.5, 0, 0.5]], "relaxed_in": "r²SCAN", "starting_structure": "a calculated one from the Alexandria database"}, "ground_state": {"method": "r²SCAN", "program": "our DFT code", "energy_above_hull_meV_per_atom": 91, "magnetic_order": "none"}, "notes_on_the_results": {"notes": ["The remaining notes are on the crystal's structure and ground state.", "The crystal's relaxation began in space group P2/m with 12 atoms in the primitive cell, and ended within 0.03 Å of the higher symmetry of space group Cmmm."]}, "run_times": {"this_property": ["Our DFT code, r²SCAN single point with Bader charges (12 atoms, 168 k-points): 27 s on 16 vCPUs (AMD EPYC)."]}}